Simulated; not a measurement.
{"material": "Al(111) on LiTaO₃(11−20) (lithium niobate structure)", "family": "metal films on ceramics with which they would react", "design": {"metal": "Al(111)", "substrate": "LiTaO3(11-20)"}, "interface": "Al(111) on LiTaO₃(11−20) (lithium niobate structure)", "metal_structure": "fcc", "model": "A clean film on a clean face, at 0 K. It is strained to a common cell with at least six of its atoms to a layer, and never to a smaller one or a multiple of that, even where the two lattices match, so it usually meets the face at many different sites. The work of adhesion is the work to part them, or twice the metal's surface energy if that is less. The contact angle follows from it by the Young–Dupré equation.", "method": "r²SCAN+rVV10 with PAW, in the DFT code. The learned potential PET-MAD searched for the face's reconstruction and the film's placing, and DFT relaxed the lowest that it found, with the ceramic's lower half held and the film's outer layers rigid. There is no dipole correction. The search had left different reconstructions on the slab's top and its underside, and the film was laid on each. The first is the top's, and the second is the underside's, copied to the top. The work is counted from the more stable interface, which is the first, to the lower of the two bare slabs and of the two free films. The structures, the distances and the work before the sides relax are that interface's. The ceramic's surface energy is that of a slab with the lower of those two reconstructions on both sides, by r²SCAN+rVV10, with its own PAW datasets and a smooth cutoff centred on 540 eV. Each material's crystal, the ceramic's surface energy and the metal's were calculated once beforehand, and aren't among this design's timed runs. The crystals are from the DFT code, and a surface energy whose method isn't given above is from the DFT code.", "check_against_measurements": {"summary": "This method failed its check. On 45 pairs that would react, changes in the work of adhesion were 1.3 J/m² from those of liquid drops, mostly read at second hand, where 0.45 was allowed and predicting none gives 0.94. Under half of the large changes had the right sign. The drops' works were divided by 0.78, for temperature. A real drop lies on the products of its reaction, while this film lies on the unreacted crystal. The angle was not scored, and the height and any barrier are unchecked.", "properties": {}}, "warnings": ["A barrier below about 1 eV may be no barrier at all, since r²SCAN's Fermi level stops near its own conduction edge, which lies up to 0.8 eV below HSE06's.", "There is no Hubbard U, and no spin unless the metal is a magnet, so electrons that pass to the oxide's cations are poorly described."], "caution": "Some of these results are doubtful; see the notes after them.", "work_of_adhesion_J_per_m2": 1.11, "work_to_part_J_per_m2": 1.11, "work_to_part_before_sides_relax_J_per_m2": 2.06, "work_to_part_by_PET_MAD_J_per_m2": null, "given_back_as_sides_relax_J_per_m2": null, "contact_angle_degrees": 85, "metal_surface_energy_J_per_m2": 1.03, "ceramic_surface_energy_mean_of_both_faces_J_per_m2": 1.48, "first_layer_above_highest_ceramic_atom_angstrom": 1.88, "first_layer_to_nearest_ceramic_atom": {"Al–O": {"least_angstrom": 1.81, "mean_angstrom": 2.59, "film_atoms": 6, "film_atoms_near_the_least": 3, "near_means_within_angstrom": 0.35}, "Al–Li": {"least_angstrom": 3.1, "mean_angstrom": 3.36, "film_atoms": 6, "film_atoms_near_the_least": 5, "near_means_within_angstrom": 0.35}, "Al–Ta": {"least_angstrom": 2.92, "mean_angstrom": 3.4, "film_atoms": 6, "film_atoms_near_the_least": 3, "near_means_within_angstrom": 0.35}}, "in_the_top_angstrom_of_a_cell_of_the_bare_face": "3 O, 2 Li and 1 Ta, for the reconstruction under the film", "area_angstrom2": 40.6, "film_principal_strains": [0.047, -0.0611], "angle_as_laid_between_film_shortest_in_plane_bond_and_face_shortest_repeat_degrees": 0.0, "k_mesh": [5, 4, 1], "electron_barrier_with_HSE06_edges_eV": 0.68, "ceramic_HSE06_gap_on_its_mesh_eV": 5.5, "barrier_range_over_the_middle_atoms_eV": 0.65, "barrier_definition": "The bulk's HSE06 conduction edge, lined up on the electrostatic potential at the slab's middle atoms, less the slab's r²SCAN+rVV10 Fermi level. The range is the span of those atoms' line-ups. That span is between single sites of a thin, relaxed slab, and isn't the mean's error. In 173 test designs the innermost atoms alone moved the mean by at most about 0.25 eV.", "crystals": ["LiTaO₃ is indexed in R3c, with a = 5.116 Å, c = 13.763 Å, as DFT relaxed it. It started from the Crystallography Open Database's entry 2101846, which PET-MAD relaxed first."], "structure_relaxed_by_PET_MAD": {"cell_angstrom": [[0.481, 5.435, 0.0], [-7.479, 0.0, 0.0], [0.0, 0.0, 30.423]], "elements": ["O", "O", "O", "Li", "Li", "Ta", "Ta", "O", "O", "O", "O", "O", "O", "Li", "Li", "Ta", "Ta", "O", "O", "O", "O", "O", "O", "Li", "Li", "Ta", "Ta", "O", "O", "O", "O", "O", "O", "Li", "Li", "Ta", "Ta", "O", "O", "O", "Al", "Al", "Al", "Al", "Al", "Al", "Al", "Al", "Al", "Al", "Al", "Al", "Al", "Al", "Al", "Al", "Al", "Al", "Al", "Al", "Al", "Al", "Al", "Al"], "positions_angstrom": [[-5.466, 0.146, 5.868], [-0.092, 4.885, 6.548], [-7.205, 2.365, 6.185], [-6.221, 3.917, 5.5], [-3.553, 5.169, 7.16], [-0.966, 3.341, 7.436], [-6.665, 0.72, 7.097], [-2.742, 3.482, 7.128], [-5.316, 4.712, 8.332], [-0.912, 1.531, 8.319], [-0.644, 4.174, 9.078], [-5.748, 1.802, 8.541], [-3.409, 0.478, 9.152], [-4.297, 3.025, 8.436], [-7.16, 2.681, 9.97], [-5.335, 0.293, 9.916], [-1.669, 0.529, 9.919], [-7.137, 0.518, 10.551], [-1.796, 2.178, 10.812], [-4.447, 4.124, 10.886], [-4.669, 1.402, 11.494], [-1.549, 4.935, 11.566], [-6.896, 3.186, 11.853], [-7.078, 5.47, 12.392], [-3.236, 5.369, 12.431], [-1.354, 3.163, 12.464], [-5.062, 3.004, 12.392], [-3.173, 3.281, 13.092], [-5.392, 4.918, 13.304], [-0.908, 1.527, 13.483], [-0.708, 4.266, 14.072], [-5.481, 2.235, 14.172], [-3.446, 0.504, 14.417], [-3.532, 2.89, 14.994], [-7.338, 2.779, 15.034], [-5.384, 0.342, 14.848], [-1.638, 0.488, 15.01], [-7.111, 0.649, 15.754], [-1.889, 2.257, 15.82], [-4.464, 4.296, 15.934], [-4.312, 4.185, 17.742], [-4.067, 6.92, 18.073], [-6.632, 6.052, 17.66], [-1.694, 5.095, 17.894], [-6.418, 8.768, 18.18], [-1.491, 7.836, 17.622], [-2.655, 3.917, 20.274], [-2.378, 6.646, 20.232], [-4.992, 5.721, 20.307], [-7.58, 4.89, 20.281], [-4.72, 8.465, 20.306], [-7.327, 7.557, 20.361], [-1.05, 3.588, 22.62], [-0.81, 6.306, 22.62], [-3.383, 5.4, 22.62], [-5.956, 4.494, 22.62], [-3.142, 8.117, 22.62], [-5.716, 7.212, 22.62], [-4.321, 4.192, 24.923], [-4.08, 6.91, 24.923], [-6.654, 6.004, 24.923], [-1.748, 5.098, 24.923], [-6.413, 8.721, 24.923], [-1.507, 7.815, 24.923]]}, "structure_relaxed_by_DFT": {"cell_angstrom": [[0.481, 5.435, 0.0], [-7.479, 0.0, 0.0], [0.0, 0.0, 30.423]], "elements": ["O", "O", "O", "Li", "Li", "Ta", "Ta", "O", "O", "O", "O", "O", "O", "Li", "Li", "Ta", "Ta", "O", "O", "O", "O", "O", "O", "Li", "Li", "Ta", "Ta", "O", "O", "O", "O", "O", "O", "Li", "Li", "Ta", "Ta", "O", "O", "O", "Al", "Al", "Al", "Al", "Al", "Al", "Al", "Al", "Al", "Al", "Al", "Al", "Al", "Al", "Al", "Al", "Al", "Al", "Al", "Al", "Al", "Al", "Al", "Al"], "positions_angstrom": [[-5.466, 0.146, 5.868], [-0.092, 4.885, 6.548], [-7.205, 2.365, 6.185], [-6.221, 3.917, 5.5], [-3.553, 5.169, 7.16], [-0.966, 3.341, 7.436], [-6.665, 0.72, 7.097], [-2.742, 3.482, 7.128], [-5.316, 4.712, 8.332], [-0.912, 1.531, 8.319], [-0.644, 4.174, 9.078], [-5.748, 1.802, 8.541], [-3.409, 0.478, 9.152], [-4.297, 3.025, 8.436], [-7.16, 2.681, 9.97], [-5.335, 0.293, 9.916], [-1.669, 0.529, 9.919], [-7.137, 0.518, 10.551], [-1.796, 2.178, 10.812], [-4.427, 4.123, 10.837], [-4.672, 1.422, 11.452], [-1.552, 4.946, 11.541], [-6.89, 3.216, 11.808], [-7.084, 5.469, 12.419], [-3.242, 5.377, 12.426], [-1.344, 3.151, 12.474], [-5.072, 3.022, 12.386], [-3.172, 3.285, 13.068], [-5.356, 4.926, 13.263], [-0.87, 1.554, 13.472], [-0.693, 4.288, 14.019], [-5.484, 2.225, 14.112], [-3.448, 0.499, 14.373], [-3.564, 2.833, 14.961], [-7.376, 2.757, 14.993], [-5.377, 0.328, 14.853], [-1.658, 0.484, 15.029], [-7.111, 0.642, 15.712], [-1.885, 2.28, 15.756], [-4.491, 4.246, 15.875], [-4.268, 4.201, 17.677], [-4.033, 6.939, 17.874], [-6.617, 6.075, 17.62], [-1.66, 5.109, 17.797], [-6.378, 8.793, 18.024], [-1.454, 7.855, 17.563], [-2.675, 3.886, 20.114], [-2.415, 6.613, 20.086], [-5.021, 5.684, 20.095], [-7.6, 4.855, 20.147], [-4.738, 8.422, 20.153], [-7.362, 7.522, 20.159], [-1.092, 3.557, 22.441], [-0.851, 6.275, 22.441], [-3.425, 5.369, 22.441], [-5.998, 4.463, 22.441], [-3.184, 8.086, 22.441], [-5.757, 7.181, 22.441], [-4.363, 4.161, 24.745], [-4.122, 6.879, 24.745], [-6.695, 5.973, 24.745], [-1.789, 5.067, 24.745], [-6.455, 8.69, 24.745], [-1.549, 7.784, 24.745]]}, "notes_on_the_results": {"warnings": ["The film lies on a reconstruction that, when bare, is 0.21 J/m² above the other. The work to part assumes that the face has time to rebuild as it's bared, and would be 1.32 J/m² if it hadn't. A film that is laid cold may stay on the lower reconstruction, where it takes 0.55 J/m² to part.", "The face's reconstructions come from short searches, so the film or the bare face may prefer yet another.", "By PET-MAD's energies of known phases, these two would react, by 0.43 eV an atom. This is their contact before any new phase has grown."], "why_null": "work_to_part_by_PET_MAD_J_per_m2 and given_back_as_sides_relax_J_per_m2 weren't calculated for the slabs that give the work to part."}, "run_times": ["search of a film's placings with PET-MAD (64 atoms): 72 s on 16 vCPUs (Intel Xeon).", "r²SCAN+rVV10 relaxation of a slab, 5 runs (24 to 64 atoms): 26 to 412 s each on 16 vCPUs (Intel Xeon).", "r²SCAN+rVV10 single point of a bare slab, 2 runs (40 atoms): 21 to 29 s each on 16 vCPUs (AMD EPYC, Intel Xeon).", "r²SCAN+rVV10 single point of a bare film in the DFT code, 2 runs (24 atoms): 18 to 30 s each on 16 vCPUs (Intel Xeon).", "r²SCAN+rVV10 single point of a joined cell, 2 runs (64 atoms): 32 to 44 s each on 16 vCPUs (AMD EPYC, Intel Xeon).", "r²SCAN+rVV10 single point of a crystal (10 atoms): 14 s on 16 vCPUs (Intel Xeon).", "HSE06 single point of a crystal (10 atoms): 11 s on 16 vCPUs (AMD EPYC).", "search of a film's placings with PET-MAD (64 atoms): 60 s on 16 vCPUs (AMD EPYC).", "r²SCAN+rVV10 relaxation of a joined cell (64 atoms): 259 s on 16 vCPUs (Intel Xeon).", "r²SCAN+rVV10 relaxation of a bare slab, 2 runs (40 atoms): 121 to 211 s each on 16 vCPUs (Intel Xeon).", "r²SCAN+rVV10 relaxation of a bare film in the DFT code, 2 runs (24 atoms): 51 to 59 s each on 16 vCPUs (Intel Xeon)."]}